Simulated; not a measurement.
{"formula": "YCo3Cu2", "space_group": "P6/mmm", "property": "plasma frequency and Fermi velocity", "method": {"name": "r²SCAN", "program": "The DFT code and BoltzTraP2 26.3.1", "known_error": "In our tests on 28 metals, its plasma frequencies missed the measured ones by 13% in the median and were mostly too high, most of all in the magnets Fe and FeSn, at 1.7 and 2.6 times the measured."}, "notes": ["BoltzTraP2 interpolated the bands from 675 irreducible k-points. The sums over the Fermi surface are at 300 K, without spin–orbit coupling. The plasma frequency is Drude's, unscreened. All electrons are taken to have one mean free path λ, which isn't calculated. Correlations that make electrons heavier are left out.", "These are the figures of the magnetic order that is given, and can change much with that order.", "The remaining notes are on the crystal's structure and ground state.", "r²SCAN puts the magnetic metals Cr, Fe and Co too low in energy beside many of their compounds, so one that has been made can seem unstable, most of all where that element is among its competing phases.", "r²SCAN can give a metal moments that are too large, or that the real one lacks, and can choose the wrong order."], "structure": {"cell": {"a": 4.872, "c": 4.11}, "sites": [["Y", "1a", 0, 0, 0], ["Co", "3g", 0.5, 0, 0.5], ["Cu", "2c", "1/3", "2/3", 0]], "relaxed_in": "r²SCAN", "starting_structure": "a calculated one from the Alexandria database"}, "values": {"plasma_frequency_eV": 3.28, "rms_fermi_velocity_1e5_m_per_s": 3.65, "resistivity_times_mean_free_path_1e-16_ohm_m2": 18.1, "lowest_plasma_frequency_eV": 3.25, "highest_plasma_frequency_eV": 3.29, "resistivity_times_mean_free_path_along_best_axis_1e-16_ohm_m2": 15.6, "resistivity_times_mean_free_path_along_worst_axis_1e-16_ohm_m2": 19.6}, "ground_state": {"method": "r²SCAN", "program": "dft", "energy_above_hull_meV_per_atom": 43, "magnetic_order": "antiferromagnetic"}, "notes_on_the_results": {"notes": ["The plasma frequency is 3.29 eV in the ab plane and 3.25 along c, with a root mean square of 3.28. On their own k-mesh, these sums have 0.43 states per eV and atom at the Fermi level.", "The resistivity times λ is 19.6 × 10⁻¹⁶ Ω m² in the ab plane and 15.6 along c, with a harmonic mean of 18.1."]}, "run_times": {"this_property": ["r²SCAN single point with band energies, 8 runs (12 atoms, 600 k-points, spin-polarised): from 18 s (bands at 120 k-points) to 52 s (bands at 320 k-points) on 16 vCPUs, summing to 4.9 min.", "BoltzTraP2, band interpolation and Boltzmann transport, 4 runs (12 atoms): from 5 s (18 bands, 56 irreducible k-points) to 10 s (20 bands, 675 irreducible k-points) on 4 vCPUs (AMD EPYC), summing to 27 s.", "Together these used 80 vCPU-minutes."]}}